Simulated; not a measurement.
{"material": "amorphous Si₂N₂O", "defect": "Re in place of Si", "method": "These results are calculated by density functional theory, in the hybrid HSE06 unless a key names another functional. The film is modelled by 6 periodic cells, with no surface, which were chosen from 32 for a low energy, a wide gap and few dangling bonds. First the learned potential PET-MAD-S 1.6 quenched 1 from the melt at about 60 K/ps, with springs to keep hot anions from pairing; learned NEP potentials quenched 5 from the melt at about 4 K/ps and a chosen density, with springs against gas molecules, and the learned PET-MAD-S 1.6 annealed those. r²SCAN then aged each by keeping whichever of over 100 local disturbances lowered it, and r²SCAN+rVV10 relaxed it to zero stress. Plain r²SCAN then relaxed its atoms once more. Each site is a random Si atom of a cell. The film only relaxes about the defect, and isn't melted or annealed with it, so an impurity that was there during growth may be bonded otherwise. Our plane-wave PAW DFT code relaxed each charge at fixed volume and spin, first in r²SCAN (500 eV) from distorted starts and from the neighbouring charges' structures, and then in HSE06 (450 eV) from the best of those, at the k-point (¼, ¼, ¼), with Γ too for the band edges. Spin–orbit coupling and zero-point motion are left out. Charged cells have Kumagai and Oba's correction, and vertical levels that of Gake et al., both in our own code, with the film's dielectric constants from perturbation theory in r²SCAN, at Γ in one to three of its cells.", "known_error": "In our tests, mostly on vacancies, H and main-group guests in oxides and nitrides, a site's thermodynamic level in HSE06 moved by 0.05 eV in VASP at the same structures (root mean square), by 0.2 in a cell four times as large, and by 0.2 with 60% more starts, which moved a mean of six sites by 0.1. Most hardly moved, and a few by 1 eV or more. Those starts moved HSE06's vertical levels by 0.4 eV, and formation energies in both HSE06 and r²SCAN by 0.2, apart from two sites in Si₃N₄. Where we compared them, HSE06's gaps of such cells lay from about 1.5 eV under measured ones (SiO₂ and AlN) to about 1 over (Nb₂O₅), so whether a level near an edge is in a real film's gap isn't settled.", "check_against_measurements": "We found no measured level of an identified defect in an amorphous nitride. In HSE06, eleven vertical levels in amorphous oxides were 0.9 eV from measured absorption, photoemission and detrapping energies (root mean square), which misses our bar of 0.6, though an absorption also has the attraction that these leave out. The error in a change was 1.2 eV, against 2.1 for predicting none. HSE06's thermodynamic levels in two silicate glasses failed against redox potentials in melts: under 80% of pairs were in order, and changes were worse than predicting none. A melt compensates each charge and these cells don't, and the errors follow the defect's charge, by about 1 eV for each unit.", "definitions": "A level is the Fermi level at which two relaxed charges are equal in energy, whatever barrier lies between them. A vertical level keeps the atoms of its first charge, and has no attraction between electron and hole. Each method's edges are its own highest filled and lowest empty levels of the same cell with nothing added. They can be tail states, and they and the film's own traps can lie on the miscoordinated atoms that a fast quench leaves. U is the level at which a charge gains an electron less that at which it loses one. It is given only at sites where every carrier is on or beside the defect, and the spin on the Re changes in both steps with no bond between anions made or broken, so its mean needn't be the difference of the mean levels. A carrier counts as spread if under about half of it lies in a sphere of 15 atoms' volume. So small a cell can't hold a shallow, hydrogen-like state. A state with no unpaired electron is spin-restricted. Each method has its own state of each charge, which is the lowest that it found, except that one with a spread carrier has to be 0.7 eV lower to count, and one with a carrier trapped elsewhere 0.5 eV. Charges that weren't tried can be lower, as the film itself can trap further carriers. A bond is any contact within 0.45 Å of the covalent radii's sum that no third atom bridges at over 80°. Formation energies have the Fermi level at the method's own valence edge, and exchange atoms with hcp Re and Si. They leave out what the glass itself gained, where undoing the defect shows a gain. If the Re held all the change, its formal valence would be the charge plus 4. An atom's spin or share is that in its Voronoi cell.", "charges_tried": ["+2", "+1", "0", "−1"], "charges_left_out_as_too_large_for_the_cell": ["+3"], "site": "2 of 6", "place_angstrom": [4.7, 3.4, 5.12], "bonds_of_the_Si_that_was_there_in_r2scan": "O at 1.61, N at 1.69, N at 1.71, N at 1.75 Å", "the_host_cells_atoms_by_number_of_bonds_in_r2scan": {"N": {"3": 44}, "O": {"2": 21, "3": 1}, "Si": {"4": 43, "5": 1}}, "structure_before_relaxing_made_from_the_r2scan_host": {"lattice_angstrom": [[11.263, -0.016, 0.034], [-0.017, 10.903, 0.056], [0.034, 0.056, 10.665]], "positions_angstrom": {"N1": [6.02, 0.72, 3.54], "N2": [8.65, 7.94, 7.77], "N3": [4.71, 7.51, 4.01], "N4": [7.74, 3.04, 8.18], "N5": [6.32, 3.41, 5.76], "N6": [2.37, 7.29, 5.45], "N7": [6.5, 10.7, 0.97], "N8": [9.62, 5.68, 1.91], "N9": [10.69, 3.6, 8.2], "N10": [6.73, 6.62, 5.93], "N11": [1.25, 10.53, 1.09], "N12": [2.36, 8.03, 0.31], "N13": [1.79, 3.39, 8.07], "N14": [4.74, 6.95, 9.86], "N15": [2.64, 7.97, 8.29], "N16": [6.69, 5.69, 8.48], "N17": [4.61, 8.49, 6.54], "N18": [7.08, 6.24, 0.83], "N19": [3.99, 10.61, 2.2], "N20": [11.16, 1.14, 9.6], "N21": [6.16, 3.87, 10.51], "N22": [10.05, 3.63, 3.53], "N23": [0.13, 8.1, 6.72], "N24": [7.45, 0.67, 6.04], "N25": [9.88, 1.01, 4.5], "N26": [3.45, 3.3, 0.99], "N27": [0.91, 2.76, 0.24], "N28": [10.05, 10.53, 7.37], "N29": [9.3, 9.41, 5.38], "N30": [0.41, 9.38, 9.29], "N31": [7.08, 8.58, 10.02], "N32": [9.05, 10.04, 9.87], "N33": [0.37, 3.45, 5.36], "N34": [3.88, 5.75, 7.33], "N35": [4.93, 4.99, 4.56], "N36": [2.87, 6.47, 2.73], "N37": [0.07, 6.18, 4.13], "N38": [4.34, 9.75, 10.13], "N39": [4.14, 2.52, 3.79], "N40": [4.3, 4.11, 8.98], "N41": [4.5, 10.82, 5.25], "N42": [9.05, 2.83, 6.14], "N43": [6.81, 9.15, 4.66], "N44": [0.33, 7.7, 1.61], "O45": [0.87, 5.58, 6.73], "O46": [2.13, 9.99, 6.81], "O47": [8.67, 4.71, 10.08], "O48": [5.34, 8.25, 1.4], "O49": [2.15, 9.01, 3.32], "O50": [10.62, 1.09, 1.84], "O51": [9.45, 7.24, 10.31], "O52": [1.65, 5.37, 0.57], "O53": [4.24, 11.06, 7.78], "O54": [6.55, 0.19, 8.98], "O55": [9.15, 7.69, 3.39], "O56": [7.66, 3.94, 2.01], "O57": [3.64, 3.22, 6.32], "O58": [5.13, 4.85, 2.14], "O59": [8.9, 5.35, 7.1], "O60": [8.79, 10.11, 2.89], "O61": [8.21, 1.54, 2.19], "O62": [2.38, 0.68, 3.57], "O63": [4.5, 1.57, 9.88], "O64": [5.68, 2.27, 1.63], "O65": [7.86, 5.13, 4.17], "O66": [1.39, 3.97, 2.74], "Si67": [9.17, 3.78, 7.54], "Si68": [4.98, 9.83, 1.1], "Si69": [5.76, 7.96, 5.31], "Si70": [3.78, 10.08, 6.59], "Si71": [7.27, 4.25, 9.29], "Si72": [7.35, 10.28, 10.2], "Si73": [10.47, 6.95, 2.75], "Si74": [2.31, 10.43, 2.49], "Si75": [4.16, 0.69, 3.67], "Si76": [7.44, 2.35, 6.53], "Si77": [3.55, 8.22, 9.74], "Si78": [7.74, 6.49, 7.34], "Si79": [1.84, 6.79, 1.35], "Si80": [8.65, 8.37, 9.45], "Si81": [8.77, 5.95, 0.44], "Si82": [2.97, 7.76, 3.92], "Si83": [6.52, 4.7, 1.21], "Si84": [4.6, 3.12, 10.29], "Si85": [6.26, 10.78, 5.0], "Si86": [1.82, 3.86, 1.15], "Si87": [3.39, 7.29, 6.86], "Si88": [8.44, 8.99, 4.02], "Si89": [8.8, 4.58, 2.96], "Si90": [10.44, 10.63, 9.03], "Si91": [3.3, 4.08, 7.65], "Si92": [0.54, 2.77, 9.19], "Si93": [6.69, 1.04, 2.08], "Si94": [9.17, 0.13, 5.87], "Si95": [4.92, 0.19, 9.16], "Si96": [4.42, 5.98, 3.3], "Si97": [4.96, 5.7, 8.7], "Si98": [6.57, 5.06, 5.15], "Si99": [0.39, 1.11, 0.57], "Si100": [9.43, 0.71, 2.86], "Si101": [6.05, 7.44, 0.16], "Si102": [0.29, 4.42, 3.88], "Si103": [0.62, 4.0, 6.96], "Si104": [0.92, 8.96, 0.34], "Si105": [0.73, 6.83, 5.68], "Si106": [1.29, 8.92, 7.8], "Si107": [9.85, 8.82, 6.84], "Si108": [4.48, 3.11, 2.29], "Si109": [10.15, 2.64, 4.91], "Re110": [4.7, 3.4, 5.12]}}, "gap_in_hse06_ev": 4.63, "gap_in_r2scan_ev": 3.67, "levels": [{"charges": "+2/+1", "above_valence_edge_in_hse06_ev": 0.17, "below_conduction_edge_in_hse06_ev": 4.46, "above_valence_edge_in_r2scan_ev": -0.2}, {"charges": "+1/0", "above_valence_edge_in_hse06_ev": 1.59, "below_conduction_edge_in_hse06_ev": 3.04, "above_valence_edge_in_r2scan_ev": 0.94}, {"charges": "0/−1", "above_valence_edge_in_hse06_ev": 2.81, "below_conduction_edge_in_hse06_ev": 1.82, "above_valence_edge_in_r2scan_ev": 2.12}], "vertical_levels": [{"from_charge": "+2", "to_charge": "+1", "above_valence_edge_in_hse06_ev": 0.77, "below_conduction_edge_in_hse06_ev": 3.86}, {"from_charge": "+1", "to_charge": "+2", "above_valence_edge_in_hse06_ev": -0.45, "below_conduction_edge_in_hse06_ev": 5.08, "notes_on_hse06": ["Here it lies within the valence band."]}, {"from_charge": "+1", "to_charge": "0", "above_valence_edge_in_hse06_ev": 2.52, "below_conduction_edge_in_hse06_ev": 2.11}, {"from_charge": "0", "to_charge": "+1", "above_valence_edge_in_hse06_ev": 0.44, "below_conduction_edge_in_hse06_ev": 4.19}, {"from_charge": "0", "to_charge": "−1", "above_valence_edge_in_hse06_ev": 3.61, "below_conduction_edge_in_hse06_ev": 1.02}, {"from_charge": "−1", "to_charge": "0", "above_valence_edge_in_hse06_ev": 1.69, "below_conduction_edge_in_hse06_ev": 2.93}], "u_by_charge_in_hse06_ev": {"+1": 1.42, "0": 1.22}, "states_in_hse06": [{"charge": "+2", "unpaired_electrons": 1, "carriers": "on or beside the defect", "lowest_of_the_charges_tried_at_fermi_levels": "below 0.17 eV", "formation_energy_in_r2scan_ev": 4.82, "correction_included_in_hse06_ev": 1.41, "bonds_of_the_added_Re": "O at 1.76, N at 1.86, N at 1.86, N at 1.91, N at 2.67 Å", "atoms_with_most_spin": [{"atom": "Re110", "spin": 0.77}], "other_minima": [{"uncorrected_energy_over_this_in_hse06_ev": 0.66, "unpaired_electrons": 3, "carriers": "some trapped elsewhere in the film"}], "unpaired_electrons_tried_in_either_method": [1, 3], "starts": {"HSE06": 2, "r²SCAN": 17}, "largest_force_ev_per_angstrom": 0.018, "relaxed_positions_of_atoms_that_moved_over_0.15_angstrom": {"N1": [5.93, 0.98, 3.69], "N3": [4.71, 7.32, 4.05], "N5": [6.56, 3.42, 5.8], "N26": [3.41, 3.36, 0.85], "N35": [5.04, 4.74, 4.53], "N39": [3.87, 2.5, 3.57], "N41": [4.46, 11.01, 5.33], "N42": [9.18, 2.74, 6.24], "Si76": [7.59, 2.29, 6.63], "Si108": [4.4, 3.1, 2.12], "Re110": [4.85, 2.98, 5.09]}}, {"charge": "+1", "unpaired_electrons": 0, "carriers": "on or beside the defect", "lowest_of_the_charges_tried_at_fermi_levels": "above 0.17 eV and below 1.59 eV", "formation_energy_in_r2scan_ev": 4.62, "correction_included_in_hse06_ev": 0.45, "bonds_of_the_added_Re": "O at 1.76, N at 1.84, N at 1.86, N at 1.93 Å", "other_minima": [{"uncorrected_energy_over_this_in_hse06_ev": 0.03, "unpaired_electrons": 2}], "unpaired_electrons_tried_in_either_method": [0, 2], "starts": {"HSE06": 3, "r²SCAN": 18}, "largest_force_ev_per_angstrom": 0.027, "relaxed_positions_of_atoms_that_moved_over_0.15_angstrom": {"N13": [1.72, 3.5, 8.21], "N39": [4.05, 2.43, 3.61], "O57": [3.41, 3.24, 6.49], "Si91": [3.18, 4.24, 7.79], "Re110": [4.62, 3.15, 5.2]}}, {"charge": "0", "unpaired_electrons": 1, "carriers": "on or beside the defect", "lowest_of_the_charges_tried_at_fermi_levels": "above 1.59 eV and below 2.81 eV", "formation_energy_in_r2scan_ev": 5.56, "bonds_of_the_added_Re": "O at 1.79, N at 1.85, N at 1.92, N at 2.14 Å", "atoms_with_most_spin": [{"atom": "Re110", "spin": 0.75}], "other_minima": [{"uncorrected_energy_over_this_in_hse06_ev": 0.28, "unpaired_electrons": 3}], "unpaired_electrons_tried_in_either_method": [1, 3], "starts": {"HSE06": 2, "r²SCAN": 16}, "largest_force_ev_per_angstrom": 0.033, "relaxed_positions_of_atoms_that_moved_over_0.15_angstrom": {"N3": [4.65, 7.34, 4.05], "N5": [6.49, 3.45, 5.64], "N10": [6.62, 6.47, 5.83], "N14": [4.81, 7.09, 9.81], "N18": [7.26, 6.33, 0.62], "N26": [3.57, 3.44, 1.29], "N35": [5.09, 4.56, 3.87], "N39": [3.98, 2.26, 3.91], "N40": [4.13, 4.31, 9.36], "O51": [9.54, 7.3, 10.15], "O57": [3.9, 2.89, 7.02], "O58": [5.2, 5.56, 1.67], "O62": [2.34, 0.48, 3.65], "O64": [5.71, 2.41, 1.83], "O65": [8.01, 5.24, 4.08], "Si75": [4.12, 0.5, 3.71], "Si81": [8.9, 5.98, 0.29], "Si83": [6.57, 4.88, 1.11], "Si84": [4.63, 3.19, 10.53], "Si91": [3.27, 4.1, 7.96], "Si96": [4.44, 6.0, 3.03], "Si98": [6.64, 4.99, 4.88], "Si108": [4.55, 3.19, 2.66], "Re110": [4.61, 3.15, 5.4]}}, {"charge": "−1", "unpaired_electrons": 0, "carriers": "on or beside the defect", "lowest_of_the_charges_tried_at_fermi_levels": "above 2.81 eV", "formation_energy_in_r2scan_ev": 7.68, "correction_included_in_hse06_ev": 0.08, "bonds_of_the_added_Re": "O at 1.82, N at 1.91, N at 1.95, N at 2.01 Å", "other_minima": [{"uncorrected_energy_over_this_in_hse06_ev": 0.5, "unpaired_electrons": 0}], "unpaired_electrons_tried_in_either_method": [0, 2, 4], "starts": {"HSE06": 2, "r²SCAN": 18}, "largest_force_ev_per_angstrom": 0.023, "relaxed_positions_of_atoms_that_moved_over_0.15_angstrom": {"N3": [4.68, 7.24, 4.04], "N5": [6.63, 3.46, 5.9], "N14": [4.82, 7.1, 9.75], "N18": [7.26, 6.33, 0.67], "N35": [4.83, 4.44, 3.4], "N39": [3.9, 2.3, 3.88], "N40": [4.26, 4.22, 9.2], "N42": [9.19, 2.67, 6.28], "O56": [7.49, 4.11, 2.12], "O57": [3.91, 3.1, 6.63], "O58": [5.1, 5.76, 1.43], "O62": [2.3, 0.49, 3.64], "O64": [5.51, 2.28, 1.66], "O65": [7.93, 5.26, 4.22], "Si76": [7.56, 2.24, 6.65], "Si83": [6.48, 4.91, 1.16], "Si84": [4.66, 3.15, 10.46], "Si91": [3.36, 4.08, 7.81], "Si96": [4.41, 5.98, 2.89], "Si108": [4.33, 3.09, 2.49], "Re110": [4.89, 3.43, 5.13]}}]}